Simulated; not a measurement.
{"formula": "PbCuVO4(OH)", "space_group": "Pnma", "property": "infrared spectrum", "method": {"name": "r²SCAN, from the harmonic vibrations at Γ and the Born charges, with those charges from Berry phases, and with the electronic permittivity in HSE06", "program": "dft", "known_error": "In our tests of r²SCAN on 200 measured infrared and Raman lines of 41 crystals, half of the frequencies were within 1.6% and nine in ten within 7%, soft ones worst, but no intensity was compared with a measurement; none of those tests was on a magnet."}, "notes": ["In our tests HSE06's electronic permittivity was 5% below the measured one in MnO, and 7 to 25% below PBEsol+U's in four oxides.", "By symmetry, the optical modes are 15Ag + 9B1g + 15B2g + 9B3g, seen in Raman spectra alone; 17B1u + 11B2u + 17B3u, seen in infrared spectra alone; and 12Au, seen in neither.", "Only a few kinds of bond are examined in naming a mode's motion, so it may also stretch others.", "The lines are at their harmonic, transverse frequencies, and a negative one is imaginary. Stability away from Γ wasn't calculated. Intensities are areas, averaged over directions and for a mole of the formula as it's written. A relative one has the largest as 100, and is null where symmetry forbids the line. Brackets give the direction of the field that is absorbed. Only the main shares of the kinetic energy are given.", "Harmonic stretches of bonds to H lie several per cent above the real ones.", "The values leave out spin–orbit coupling.", "The remaining notes are on the crystal's structure and ground state.", "r²SCAN can choose the wrong magnetic order, or give one to a crystal that really has none."], "caution": "Some of these results are doubtful; see the notes after them.", "structure": {"cell": {"a": 7.729, "b": 6.05, "c": 9.199}, "sites": [["Pb", "4c", 0.1388, 0.25, 0.3313], ["Cu", "4a", 0, 0, 0], ["V", "4c", 0.1149, 0.25, 0.6993], ["O", "4c", 0.1381, 0.25, 0.062], ["O", "4c", 0.2884, 0.25, 0.5877], ["O", "4c", 0.4432, 0.25, 0.9125], ["O", "8d", 0.1113, 0.0052, 0.8035], ["H", "4c", 0.2485, 0.25, 1.0083]], "relaxed_in": "r²SCAN", "starting_structure": "a measured one from the Crystallography Open Database"}, "values": {"infrared_active_lines": 45, "strongest_line_cm-1": null, "as_calculated_for_the_unstable_structure": {"strongest_line_cm-1": 3310, "its_intensity_km_per_mol": 1875, "total_intensity_km_per_mol": 8518, "highest_polar_longitudinal_frequency_cm-1": 3341, "lines": [{"frequency_cm-1": -24, "symmetry": "Au", "relative_intensity": null, "raman_active": false, "kinetic_energy": "Pb 62%, O 29%"}, {"frequency_cm-1": 31, "symmetry": "B3g", "relative_intensity": null, "raman_active": true, "kinetic_energy": "Pb 89%"}, {"frequency_cm-1": 47, "symmetry": "B1g", "relative_intensity": null, "raman_active": true, "kinetic_energy": "Pb 95%"}, {"frequency_cm-1": 55, "symmetry": "Ag", "relative_intensity": null, "raman_active": true, "kinetic_energy": "Pb 94%"}, {"frequency_cm-1": 62, "symmetry": "B3u (∥ a)", "relative_intensity": 0, "raman_active": false, "kinetic_energy": "Pb 82%"}, {"frequency_cm-1": 65, "symmetry": "Ag", "relative_intensity": null, "raman_active": true, "kinetic_energy": "Pb 87%"}, {"frequency_cm-1": 70, "symmetry": "B2u (∥ b)", "relative_intensity": 5, "raman_active": false, "kinetic_energy": "Pb 44%, O 25%, Cu 22%"}, {"frequency_cm-1": 70, "symmetry": "B1u (∥ c)", "relative_intensity": 0, "raman_active": false, "kinetic_energy": "Pb 78%"}, {"frequency_cm-1": 77, "symmetry": "B2g", "relative_intensity": null, "raman_active": true, "kinetic_energy": "Pb 98%"}, {"frequency_cm-1": 78, "symmetry": "B3u (∥ a)", "relative_intensity": 6, "raman_active": false, "kinetic_energy": "Pb 47%, O 24%, V 16%"}, {"frequency_cm-1": 86, "symmetry": "Au", "relative_intensity": null, "raman_active": false, "kinetic_energy": "O 51%, Pb 34%"}, {"frequency_cm-1": 88, "symmetry": "B2g", "relative_intensity": null, "raman_active": true, "kinetic_energy": "Pb 96%"}, {"frequency_cm-1": 97, "symmetry": "Au", "relative_intensity": null, "raman_active": false, "kinetic_energy": "Cu 83%"}, {"frequency_cm-1": 101, "symmetry": "B1u (∥ c)", "relative_intensity": 6, "raman_active": false, "kinetic_energy": "Pb 40%, Cu 28%, O 21%"}, {"frequency_cm-1": 115, "symmetry": "B2u (∥ b)", "relative_intensity": 2, "raman_active": false, "kinetic_energy": "Cu 70%, O 23%"}, {"frequency_cm-1": 117, "symmetry": "B1g", "relative_intensity": null, "raman_active": true, "kinetic_energy": "O 65%, V 32%"}, {"frequency_cm-1": 119, "symmetry": "Ag", "relative_intensity": null, "raman_active": true, "kinetic_energy": "O 45%, V 40%, Pb 16%"}, {"frequency_cm-1": 124, "symmetry": "B1u (∥ c)", "relative_intensity": 3, "raman_active": false, "kinetic_energy": "Cu 36%, O 30%, Pb 23%"}, {"frequency_cm-1": 127, "symmetry": "B2u (∥ b)", "relative_intensity": 0, "raman_active": false, "kinetic_energy": "Cu 55%, O 42%"}, {"frequency_cm-1": 131, "symmetry": "B3g", "relative_intensity": null, "raman_active": true, "kinetic_energy": "O 72%, V 17%"}, {"frequency_cm-1": 139, "symmetry": "Ag", "relative_intensity": null, "raman_active": true, "kinetic_energy": "O 58%, V 40%"}, {"frequency_cm-1": 140, "symmetry": "B3u (∥ a)", "relative_intensity": 3, "raman_active": false, "kinetic_energy": "O 36%, Cu 30%, V 27%"}, {"frequency_cm-1": 140, "symmetry": "B2g", "relative_intensity": null, "raman_active": true, "kinetic_energy": "O 57%, V 43%"}, {"frequency_cm-1": 144, "symmetry": "Au", "relative_intensity": null, "raman_active": false, "kinetic_energy": "Cu 54%, O 29%, V 16%"}, {"frequency_cm-1": 146, "symmetry": "B1u (∥ c)", "relative_intensity": 0, "raman_active": false, "kinetic_energy": "O 46%, V 31%, Cu 23%"}, {"frequency_cm-1": 147, "symmetry": "B3u (∥ a)", "relative_intensity": 5, "raman_active": false, "kinetic_energy": "Cu 47%, O 35%"}, {"frequency_cm-1": 149, "symmetry": "Au", "relative_intensity": null, "raman_active": false, "kinetic_energy": "O 49%, Cu 49%"}, {"frequency_cm-1": 154, "symmetry": "B3g", "relative_intensity": null, "raman_active": true, "kinetic_energy": "O 84%, V 16%"}, {"frequency_cm-1": 165, "symmetry": "B2g", "relative_intensity": null, "raman_active": true, "kinetic_energy": "O 58%, V 38%"}, {"frequency_cm-1": 173, "symmetry": "Ag", "relative_intensity": null, "raman_active": true, "kinetic_energy": "O 90%"}, {"frequency_cm-1": 178, "symmetry": "B2u (∥ b)", "relative_intensity": 5, "raman_active": false, "kinetic_energy": "Cu 65%, O 33%"}, {"frequency_cm-1": 185, "symmetry": "B3u (∥ a)", "relative_intensity": 0, "raman_active": false, "kinetic_energy": "O 70%, Cu 22%"}, {"frequency_cm-1": 186, "symmetry": "B1u (∥ c)", "relative_intensity": 5, "raman_active": false, "kinetic_energy": "O 54%, Cu 24%, V 19%"}, {"frequency_cm-1": 194, "symmetry": "B1g", "relative_intensity": null, "raman_active": true, "kinetic_energy": "O 95%"}, {"frequency_cm-1": 199, "symmetry": "Au", "relative_intensity": null, "raman_active": false, "kinetic_energy": "O 47%, Cu 39%"}, {"frequency_cm-1": 203, "symmetry": "B3u (∥ a)", "relative_intensity": 0, "raman_active": false, "kinetic_energy": "Cu 70%, O 23%"}, {"frequency_cm-1": 204, "symmetry": "B2g", "relative_intensity": null, "raman_active": true, "kinetic_energy": "O 81%, V 17%"}, {"frequency_cm-1": 204, "symmetry": "B1u (∥ c)", "relative_intensity": 2, "raman_active": false, "kinetic_energy": "Cu 73%, O 22%"}, {"frequency_cm-1": 221, "symmetry": "B2u (∥ b)", "relative_intensity": 3, "raman_active": false, "kinetic_energy": "O 68%, Cu 21%"}, {"frequency_cm-1": 225, "symmetry": "B3g", "relative_intensity": null, "raman_active": true, "kinetic_energy": "O 91%"}, {"frequency_cm-1": 237, "symmetry": "B3u (∥ a)", "relative_intensity": 0, "raman_active": false, "kinetic_energy": "Cu 41%, O 33%, V 25%"}, {"frequency_cm-1": 248, "symmetry": "B1u (∥ c)", "relative_intensity": 5, "raman_active": false, "kinetic_energy": "O 50%, Cu 31%, V 18%"}, {"frequency_cm-1": 250, "symmetry": "B1g", "relative_intensity": null, "raman_active": true, "kinetic_energy": "O 99%"}, {"frequency_cm-1": 267, "symmetry": "B2u (∥ b)", "relative_intensity": 0, "raman_active": false, "kinetic_energy": "O 82%"}, {"frequency_cm-1": 272, "symmetry": "Au", "relative_intensity": null, "raman_active": false, "kinetic_energy": "O 70%, Cu 23%"}, {"frequency_cm-1": 290, "symmetry": "Ag", "relative_intensity": null, "raman_active": true, "kinetic_energy": "O 88%"}, {"frequency_cm-1": 304, "symmetry": "B2g", "relative_intensity": null, "raman_active": true, "kinetic_energy": "O 88%"}, {"frequency_cm-1": 322, "symmetry": "B3g", "relative_intensity": null, "raman_active": true, "kinetic_energy": "O 96%"}, {"frequency_cm-1": 326, "symmetry": "B3u (∥ a)", "relative_intensity": 5, "raman_active": false, "kinetic_energy": "O 85%"}, {"frequency_cm-1": 330, "symmetry": "Au", "relative_intensity": null, "raman_active": false, "kinetic_energy": "O 91%"}, {"frequency_cm-1": 336, "symmetry": "B1u (∥ c)", "relative_intensity": 1, "raman_active": false, "kinetic_energy": "O 84%"}, {"frequency_cm-1": 336, "symmetry": "B1g", "relative_intensity": null, "raman_active": true, "kinetic_energy": "O 99%"}, {"frequency_cm-1": 341, "symmetry": "B2u (∥ b)", "relative_intensity": 0, "raman_active": false, "kinetic_energy": "O 92%"}, {"frequency_cm-1": 342, "symmetry": "Ag", "relative_intensity": null, "raman_active": true, "kinetic_energy": "O 93%"}, {"frequency_cm-1": 357, "symmetry": "B3g", "relative_intensity": null, "raman_active": true, "kinetic_energy": "O 89%"}, {"frequency_cm-1": 358, "symmetry": "B2g", "relative_intensity": null, "raman_active": true, "kinetic_energy": "O 87%"}, {"frequency_cm-1": 364, "symmetry": "B1g", "relative_intensity": null, "raman_active": true, "kinetic_energy": "O 84%"}, {"frequency_cm-1": 373, "symmetry": "Ag", "relative_intensity": null, "raman_active": true, "kinetic_energy": "O 92%"}, {"frequency_cm-1": 375, "symmetry": "B1u (∥ c)", "relative_intensity": 2, "raman_active": false, "kinetic_energy": "O 85%"}, {"frequency_cm-1": 377, "symmetry": "B3u (∥ a)", "relative_intensity": 0, "raman_active": false, "kinetic_energy": "O 80%", "motion": "shifts OH groups"}, {"frequency_cm-1": 383, "symmetry": "B2g", "relative_intensity": null, "raman_active": true, "kinetic_energy": "O 95%"}, {"frequency_cm-1": 388, "symmetry": "B1u (∥ c)", "relative_intensity": 4, "raman_active": false, "kinetic_energy": "O 81%"}, {"frequency_cm-1": 398, "symmetry": "B2g", "relative_intensity": null, "raman_active": true, "kinetic_energy": "O 91%"}, {"frequency_cm-1": 403, "symmetry": "B2g", "relative_intensity": null, "raman_active": true, "kinetic_energy": "O 93%", "motion": "shifts OH groups"}, {"frequency_cm-1": 405, "symmetry": "B3u (∥ a)", "relative_intensity": 0, "raman_active": false, "kinetic_energy": "O 83%"}, {"frequency_cm-1": 410, "symmetry": "Ag", "relative_intensity": null, "raman_active": true, "kinetic_energy": "O 85%"}, {"frequency_cm-1": 411, "symmetry": "B1u (∥ c)", "relative_intensity": 1, "raman_active": false, "kinetic_energy": "O 93%"}, {"frequency_cm-1": 414, "symmetry": "Au", "relative_intensity": null, "raman_active": false, "kinetic_energy": "O 79%"}, {"frequency_cm-1": 415, "symmetry": "B2u (∥ b)", "relative_intensity": 1, "raman_active": false, "kinetic_energy": "O 75%"}, {"frequency_cm-1": 422, "symmetry": "B3u (∥ a)", "relative_intensity": 7, "raman_active": false, "kinetic_energy": "O 90%"}, {"frequency_cm-1": 432, "symmetry": "Ag", "relative_intensity": null, "raman_active": true, "kinetic_energy": "O 94%"}, {"frequency_cm-1": 443, "symmetry": "B1g", "relative_intensity": null, "raman_active": true, "kinetic_energy": "O 89%", "motion": "shifts OH groups"}, {"frequency_cm-1": 462, "symmetry": "B3g", "relative_intensity": null, "raman_active": true, "kinetic_energy": "O 89%"}, {"frequency_cm-1": 486, "symmetry": "B1u (∥ c)", "relative_intensity": 2, "raman_active": false, "kinetic_energy": "O 66%, Cu 30%", "motion": "shifts OH groups"}, {"frequency_cm-1": 487, "symmetry": "B3u (∥ a)", "relative_intensity": 2, "raman_active": false, "kinetic_energy": "O 67%, Cu 30%", "motion": "shifts OH groups"}, {"frequency_cm-1": 489, "symmetry": "B2u (∥ b)", "relative_intensity": 8, "raman_active": false, "kinetic_energy": "O 73%, Cu 22%", "motion": "shifts OH groups"}, {"frequency_cm-1": 490, "symmetry": "Au", "relative_intensity": null, "raman_active": false, "kinetic_energy": "O 73%, Cu 22%", "motion": "shifts OH groups"}, {"frequency_cm-1": 682, "symmetry": "B2u (∥ b)", "relative_intensity": 88, "raman_active": false, "kinetic_energy": "O 62%, V 38%", "motion": "stretches V–O"}, {"frequency_cm-1": 692, "symmetry": "B1g", "relative_intensity": null, "raman_active": true, "kinetic_energy": "O 63%, V 37%", "motion": "stretches V–O"}, {"frequency_cm-1": 694, "symmetry": "Au", "relative_intensity": null, "raman_active": false, "kinetic_energy": "O 63%, V 36%", "motion": "stretches V–O"}, {"frequency_cm-1": 707, "symmetry": "B3g", "relative_intensity": null, "raman_active": true, "kinetic_energy": "O 64%, V 36%", "motion": "stretches V–O"}, {"frequency_cm-1": 722, "symmetry": "Ag", "relative_intensity": null, "raman_active": true, "kinetic_energy": "O 71%, V 28%", "motion": "stretches V–O"}, {"frequency_cm-1": 724, "symmetry": "B1u (∥ c)", "relative_intensity": 58, "raman_active": false, "kinetic_energy": "O 75%, V 25%", "motion": "stretches V–O"}, {"frequency_cm-1": 755, "symmetry": "B3u (∥ a)", "relative_intensity": 3, "raman_active": false, "kinetic_energy": "O 82%, V 18%", "motion": "stretches V–O"}, {"frequency_cm-1": 768, "symmetry": "B2g", "relative_intensity": null, "raman_active": true, "kinetic_energy": "O 89%", "motion": "stretches V–O"}, {"frequency_cm-1": 810, "symmetry": "Ag", "relative_intensity": null, "raman_active": true, "kinetic_energy": "O 73%, V 27%", "motion": "stretches V–O"}, {"frequency_cm-1": 814, "symmetry": "B3u (∥ a)", "relative_intensity": 49, "raman_active": false, "kinetic_energy": "O 68%, V 32%", "motion": "stretches V–O"}, {"frequency_cm-1": 838, "symmetry": "B1u (∥ c)", "relative_intensity": 6, "raman_active": false, "kinetic_energy": "O 70%, V 30%", "motion": "stretches V–O"}, {"frequency_cm-1": 839, "symmetry": "B2g", "relative_intensity": null, "raman_active": true, "kinetic_energy": "O 65%, V 35%", "motion": "stretches V–O"}, {"frequency_cm-1": 851, "symmetry": "Ag", "relative_intensity": null, "raman_active": true, "kinetic_energy": "O 86%", "motion": "stretches V–O"}, {"frequency_cm-1": 855, "symmetry": "B3u (∥ a)", "relative_intensity": 5, "raman_active": false, "kinetic_energy": "O 84%", "motion": "stretches V–O"}, {"frequency_cm-1": 871, "symmetry": "B1u (∥ c)", "relative_intensity": 20, "raman_active": false, "kinetic_energy": "O 82%, V 17%", "motion": "stretches V–O"}, {"frequency_cm-1": 888, "symmetry": "B2g", "relative_intensity": null, "raman_active": true, "kinetic_energy": "O 76%, V 22%", "motion": "stretches V–O"}, {"frequency_cm-1": 965, "symmetry": "Ag", "relative_intensity": null, "raman_active": true, "kinetic_energy": "H 93%", "motion": "turns OH groups"}, {"frequency_cm-1": 971, "symmetry": "B2g", "relative_intensity": null, "raman_active": true, "kinetic_energy": "H 93%", "motion": "turns OH groups"}, {"frequency_cm-1": 972, "symmetry": "B1u (∥ c)", "relative_intensity": 3, "raman_active": false, "kinetic_energy": "H 93%", "motion": "turns OH groups"}, {"frequency_cm-1": 980, "symmetry": "B3u (∥ a)", "relative_intensity": 1, "raman_active": false, "kinetic_energy": "H 90%", "motion": "turns OH groups"}, {"frequency_cm-1": 1023, "symmetry": "B3g", "relative_intensity": null, "raman_active": true, "kinetic_energy": "H 95%", "motion": "turns OH groups"}, {"frequency_cm-1": 1025, "symmetry": "B1g", "relative_intensity": null, "raman_active": true, "kinetic_energy": "H 95%", "motion": "turns OH groups"}, {"frequency_cm-1": 1035, "symmetry": "B2u (∥ b)", "relative_intensity": 6, "raman_active": false, "kinetic_energy": "H 94%", "motion": "turns OH groups"}, {"frequency_cm-1": 1037, "symmetry": "Au", "relative_intensity": null, "raman_active": false, "kinetic_energy": "H 93%", "motion": "turns OH groups"}, {"frequency_cm-1": 3307, "symmetry": "B1u (∥ c)", "relative_intensity": 31, "raman_active": false, "kinetic_energy": "H 94%", "motion": "stretches O–H"}, {"frequency_cm-1": 3310, "symmetry": "B3u (∥ a)", "relative_intensity": 100, "raman_active": false, "kinetic_energy": "H 94%", "motion": "stretches O–H"}, {"frequency_cm-1": 3312, "symmetry": "Ag", "relative_intensity": null, "raman_active": true, "kinetic_energy": "H 94%", "motion": "stretches O–H"}, {"frequency_cm-1": 3320, "symmetry": "B2g", "relative_intensity": null, "raman_active": true, "kinetic_energy": "H 94%", "motion": "stretches O–H"}]}}, "ground_state": {"method": "r²SCAN", "program": "dft", "energy_above_hull_meV_per_atom": 0, "magnetic_order": "antiferromagnetic"}, "notes_on_the_results": {"notes": ["The second strongest line, at 682 cm⁻¹, is 88% as strong as the strongest, so a small error could make them change places. No line or strength counts as a value, since the structure is unstable.", "The Born charges, as means over directions and each element's atoms, are 3.47 for Pb, 2.10 for Cu, 3.77 for V, −2.01 for O and 0.70 for H. A line's dipole needn't follow from the mean Born charges, since their principal values run from 1.64 to 2.39 for Cu, from −4.07 to −0.87 for O and from 0.23 to 1.57 for H.", "An imaginary frequency means that in r²SCAN the crystal would distort along that vibration. Moving the atoms along the vibration at 24i cm⁻¹ would lower the space group to P2_12_12_1.", "The remaining notes are on the crystal's structure and ground state.", "Without a U, the gap in r²SCAN of a compound with moments on an open d shell can be several times too narrow."]}, "run_times": {"this_property": ["r²SCAN finite-difference Γ-point phonons with their ground state (36 atoms, 54 k-points, spin-polarised): 65 min on 16 vCPUs (Intel Xeon).", "r²SCAN single point with Berry-phase polarisation, 34 runs (36 atoms, 80 k-points, spin-polarised): 39 s to 2.8 min each on 16 vCPUs, summing to 63 min.", "HSE06 single point (36 atoms, 12 k-points, spin-polarised): 2.3 min on 16 vCPUs (Intel Xeon).", "HSE06 DFPT permittivity and Born charges with their ground state (36 atoms, 12 k-points, further k-points of its own for the field's response, spin-polarised): 29 min on 32 vCPUs (Intel Xeon).", "Together these used 50 vCPU-hours."]}}